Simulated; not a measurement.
{"formula": "TiTa5", "space_group": "Cmmm", "property": "Bader charges", "method": {"name": "r²SCAN, with Bader's analysis of the density", "program": "our DFT code", "known_error": "In our tests on over 100 crystals, our DFT code's and VASP's mean charges of an element differed by 0.01 e in the median, and by about 0.3 e at most, in perchlorates, where our DFT code's match a calculation with all the electrons."}, "notes": ["Sites are numbered by element in the order of the structure's list, and are given only where an element's atoms differ by 0.05 e or more.", "A Bader charge is not an oxidation state: in a salt it's usually smaller, and in an alloy it also counts how the atoms share the space.", "Our own script averages the atoms' charges, and gives any maximum of the density on a bond between two like atoms of a non-metal or metalloid to those atoms.", "Electrons between the atoms, as in an electride, count as an atom's unless the density has a maximum there.", "The values leave out spin–orbit coupling."], "caution": "The crystal's structure or ground state is in some doubt; see the notes after the results.", "structure": {"cell": {"a": 4.635, "b": 13.982, "c": 3.316}, "sites": [["Ti", "2a", 0, 0, 0], ["Ta", "2c", 0.5, 0, 0.5], ["Ta", "4i", 0, 0.3354, 0], ["Ta", "4j", 0, 0.1682, 0.5]], "relaxed_in": "r²SCAN", "starting_structure": "a calculated one from the Alexandria database"}, "values": {"mean_charges_e": {"Ti": 1.0, "Ta": -0.2}, "charges_of_unlike_sites_e": {"Ta1": -0.41, "Ta2": -0.15, "Ta3": -0.15}, "mean_basin_volumes_Å3": {"Ti": 11.5, "Ta": 19.2}}, "ground_state": {"method": "r²SCAN", "program": "our DFT code", "energy_above_hull_meV_per_atom": 44, "magnetic_order": "antiferromagnetic"}, "notes_on_the_results": {"notes": ["The remaining notes are on the crystal's structure and ground state.", "Only some starts reach its moments, and DFT often gives such a metal moments that the real one lacks, so this one's may not be real."]}, "run_times": {"this_property": ["Our DFT code, r²SCAN single point with Bader charges (12 atoms, 432 k-points, spin-polarised): 54 s on 16 vCPUs (AMD EPYC)."]}}